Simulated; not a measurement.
{"formula": "TaCoRuGa", "space_group": "F-43m", "property": "optical response and colour of a metal", "method": {"name": "r²SCAN", "program": "dft", "known_error": "In our tests on 21 metals, its reflectance near 633 nm missed the measured one by 4 percentage points in the median, but by 19 to 28 in copper, TiN and AuAl₂, and in an earlier test by 38 in VN."}, "notes": ["The spectrum is that of independent particles, without local fields or spin–orbit coupling. The free electrons' damping isn't calculated, but taken as 0.1 eV. The transitions between bands are smeared by 0.1 eV, and their lifetimes, which would smooth peaks and dips, are left out.", "A reflectance is a flat surface's at normal incidence, and the colour is that of its mirror reflection in daylight. They and ε are means over polarisations. The film is free-standing and has that mean ε, and the sunlight is AM1.5G. The sphere is far smaller than the wavelength, and a value for a range is a mean over photon energy.", "These are the figures of the magnetic order that is given, and can change much with that order. The plasma energy and colour can be far off if the moments are false. Its magnetic order, with its orbitals, has less symmetry than the structure, and so adds to any difference between polarisations. Domains, or warmth, would average that part out.", "The lowest plasmon is taken as the first energy at which ε₁ rises through zero with an ε₂ under 2, or under 5 if that zero is sharp. The strongest peak of energy loss can lie far higher. Over 8 eV ε₁ often grazes zero, so the plasmon can be many eV wide, and another zero could have counted. Its energy hasn't been tested against measurement.", "The remaining notes are on the crystal's structure and ground state.", "r²SCAN puts the magnetic metals Cr, Fe and Co too low in energy beside many of their compounds, so one that has been made can seem unstable, most of all where that element is among its competing phases.", "r²SCAN can give a metal moments that are too large, or that the real one lacks, and can choose the wrong order."], "structure": {"cell": {"a": 6.06}, "sites": [["Ta", "4a", 0, 0, 0], ["Co", "4c", 0.25, 0.25, 0.25], ["Ru", "4d", 0.75, 0.75, 0.75], ["Ga", "4b", 0.5, 0.5, 0.5]], "relaxed_in": "r²SCAN", "starting_structure": "a calculated one from the Open Quantum Materials Database"}, "values": {"unscreened_plasma_energy_of_free_electrons_eV": 2.97, "polarisation_of_plasmon_and_onset": "in the direction in which the crystal conducts best", "lowest_plasmon_eV": 19.79, "interband_onset_eV": null, "reflectance_percent": {"450 nm": 50, "550 nm": 47, "633 nm": 46, "650 nm": 47}, "permittivity_at_633_nm": {"ε1": 16, "ε2": 16}, "interband_ε2": {"0.5 eV": 30, "0.75 eV": 20, "1 eV": 11, "1.25 eV": 12, "1.5 eV": 18, "2 eV": 16, "3 eV": 21, "5 eV": 12}, "colour_CIELAB": {"L*": 74, "a*": 0, "b*": -3, "C*": 3}, "sunlight_absorbed_by_an_opaque_piece_percent": 52, "daylight_through_a_10_nm_film_percent": 22, "width_of_hyperbolic_range_eV": null, "absorption_of_a_small_sphere_in_water_um2_per_um3": {"400 to 700 nm": 6.4, "700 to 1350 nm": 3.3}, "mean_interband_ε2_from_800_to_2500_nm": 17}, "ground_state": {"method": "r²SCAN", "program": "dft", "energy_above_hull_meV_per_atom": 76, "magnetic_order": "antiferromagnetic"}, "notes_on_the_results": {"notes": ["The free electrons' plasma energy is 2.97 eV (3.1 along a, 3.1 along b and 2.8 along c). The plasmon is given for light polarised in the direction in which the crystal conducts best. That polarisation's ε₁ first rises through zero at 0.76 eV, but with an ε₂ of 22 that is too damped to count as a plasmon. The lowest zero that is sharp, or has little loss, is the plasmon at 19.79 eV.", "Up to 8 eV, the mean ε₂ of the transitions between bands has a local peak of 36 at 3.6 eV. For light polarised in the direction in which the crystal conducts best, the ε₂ of the transitions between bands is already over 1 at 0.3 eV, the lowest energy that is looked at, so no onset is given. A clear window, in which it stays under 1 just above the plasmon, is looked for only where the plasmon lies under 5 eV.", "Between 0.5 and 5 eV, a small sphere of it in water absorbs with its most prominent peak at 0.95 eV, where its cross-section for each volume is 4.4 μm² per μm³ and ε is 7.2 + 14i for the polarisation that absorbs most. By 5 eV that cross-section has risen further, to 46. The sphere's plasmon needs ε₁ near −3.5 and a small ε₂.", "From 0.45 eV to 0.75 eV, ε₁ is negative for one polarisation and positive for another. But to count as hyperbolic it has to be larger in size than ε₂ in both, and no such range is 0.05 eV wide. Within that stretch it comes nearest at 0.52 eV, where ε is −4.3 + 38i along a and 3.7 + 32i along c.", "The order of its spins splits polarisations that the structure makes alike, so its contrast between polarisations and any hyperbolic range may owe something to that order, and aren't given as values."]}, "run_times": {"this_property": ["r²SCAN single point with independent-particle optics (8 atoms, 768 k-points, 384-point k-mesh for the optics, 125 bands, k·p interpolation between the k-points, spin-polarised): 3.5 min on 4 vCPUs (AMD EPYC)."]}}